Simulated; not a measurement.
{"formula": "KLi3Cu4F12", "space_group": "C2/m", "property": "effective masses", "method": {"name": "r²SCAN without spin–orbit coupling or phonons, as the bare bands' conductivity masses, averaged over each edge's carriers at 300 K", "program": "The DFT code and BoltzTraP2 26.3.1"}, "notes": ["A carrier's mass is the harmonic mean over directions.", "The distance to the next band is the least at one k-point, among the states within 0.1 eV of the edge.", "The moments are held in their order, which a real crystal may have lost at 300 K. Another order, even of nearly the same energy, can halve or double a heavy mass.", "Coordinates of k are in the reciprocal axes of the conventional cell.", "The remaining notes are on the crystal's structure and ground state.", "r²SCAN can choose the wrong magnetic order, or give one to a crystal that really has none."], "caution": "Some of these results are doubtful; see the notes after them.", "structure": {"cell": {"a": 10.747, "b": 7.388, "c": 7.723, "beta": 134}, "sites": [["K", "2a", 0, 0, 0], ["Li", "2b", 0, 0.5, 0], ["Li", "2c", 0, 0, 0.5], ["Li", "2d", 0, 0.5, 0.5], ["Cu", "4e", 0.25, 0.25, 0], ["Cu", "4f", 0.25, 0.25, 0.5], ["F", "4i", 0.1728, 0, 0.8649], ["F", "4i", 0.186, 0, 0.499], ["F", "8j", 0.0246, 0.3131, 0.8479], ["F", "8j", 0.1828, 0.3176, 0.6605]], "relaxed_in": "r²SCAN", "starting_structure": "a calculated one from the Alexandria database"}, "values": {"electron_mass_mₑ": 9.1, "electron_masses_by_direction_mₑ": {"along b": 6.0, "at 12° from c": 11, "at 12° from the normal to the bc plane": 14}, "electron_density_of_states_mass_mₑ": 9.7, "effective_density_of_conduction_states_at_300_K_per_cm3": 7.5e+20, "conduction_bottom_at": "zone-boundary point k = (0.5, 0.5, 0)", "distance_to_the_next_conduction_band_of_its_spin_eV": 0.03, "hole_mass_mₑ": 4.0, "hole_masses_by_direction_mₑ": {"at 6° from the normal to the bc plane": 2.5, "along b": 5.1, "at 6° from c": 6.3}, "hole_density_of_states_mass_mₑ": 3.9, "effective_density_of_valence_states_at_300_K_per_cm3": 1.9e+20, "valence_top_at": "Γ", "distance_to_the_next_valence_band_of_its_spin_eV": 0.16}, "ground_state": {"method": "r²SCAN", "program": "dft", "energy_above_hull_meV_per_atom": 36, "magnetic_order": "antiferromagnetic"}, "notes_on_the_results": {"notes": ["The gap of these bands, 1.20 eV, is well under HSE06's, 4.47, but HSE06 can overstate the gaps of such compounds, so either may be the nearer.", "The remaining notes are on the crystal's structure and ground state.", "The crystal's relaxation began in space group Im-3 with 20 atoms in the primitive cell, and didn't keep that symmetry.", "Against the structure on which the magnetic orders were first compared, the lowest one's relaxation strains the crystal by up to 4.0% and shifts atoms by up to 0.19 Å.", "Without a U, the gap in r²SCAN of a compound with moments on an open d shell can be several times too narrow."], "on_the_method": {"known_error": "We have no test on magnets or on bands as narrow as its electrons' and holes', whose masses depend strongly on the functional, and whose real carriers often hop as small polarons."}}, "run_times": {"this_property": ["r²SCAN single point with band energies, 5 runs (20 atoms, 192 k-points, spin-polarised): from 32 s (bands at 40 k-points) to 1.7 min (bands at 312 k-points) on 16 vCPUs (Intel Xeon), summing to 5.0 min.", "BoltzTraP2, band interpolation and Boltzmann transport (20 atoms, 8 bands, 440 irreducible k-points): 12 s on 4 vCPUs (Intel Xeon).", "Together these used 82 vCPU-minutes."]}}